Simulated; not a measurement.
{"formula": "Cr2Rh3Pt3", "space_group": "Pmmm", "property": "Bader charges", "method": {"name": "r²SCAN, with Bader's analysis of the density", "program": "our DFT code", "known_error": "In our tests on over 100 crystals, our DFT code's and VASP's mean charges of an element differed by 0.01 e in the median, and by about 0.3 e at most, in perchlorates, where our DFT code's match a calculation with all the electrons."}, "notes": ["Sites are numbered by element in the order of the structure's list, and are given only where an element's atoms differ by 0.05 e or more.", "A Bader charge is not an oxidation state: in a salt it's usually smaller, and in an alloy it also counts how the atoms share the space.", "Our own script averages the atoms' charges, and gives any maximum of the density on a bond between two like atoms of a non-metal or metalloid to those atoms.", "Electrons between the atoms, as in an electride, count as an atom's unless the density has a maximum there.", "The values leave out spin–orbit coupling.", "The remaining notes are on the crystal's structure and ground state.", "r²SCAN puts the magnetic metals Cr, Fe and Co too low in energy beside many of their compounds, so one that has been made can seem unstable, most of all where that element is among its competing phases.", "r²SCAN can give a metal moments that are too large, or that the real one lacks, and can choose the wrong order."], "structure": {"cell": {"a": 3.841, "b": 3.852, "c": 7.68}, "sites": [["Cr", "2q", 0, 0, 0.246], ["Rh", "1b", 0.5, 0, 0], ["Rh", "1d", 0.5, 0, 0.5], ["Rh", "1e", 0, 0.5, 0], ["Pt", "1g", 0, 0.5, 0.5], ["Pt", "2t", 0.5, 0.5, 0.2472]], "relaxed_in": "r²SCAN", "starting_structure": "a calculated one from the Alexandria database"}, "values": {"mean_charges_e": {"Cr": 1.12, "Rh": -0.17, "Pt": -0.57}, "charges_of_unlike_sites_e": {"Rh1": -0.21, "Rh2": -0.11, "Rh3": -0.2, "Pt1": -0.53, "Pt2": -0.6}, "mean_basin_volumes_Å3": {"Cr": 9.5, "Rh": 14.6, "Pt": 16.9}}, "ground_state": {"method": "r²SCAN", "program": "our DFT code", "energy_above_hull_meV_per_atom": 10, "magnetic_order": "antiferromagnetic"}, "run_times": {"this_property": ["Our DFT code, r²SCAN single point with Bader charges (16 atoms, 400 k-points, spin-polarised): 41 s on 16 vCPUs (AMD EPYC)."]}}